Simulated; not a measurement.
{"formula": "Sr3Pd4Bi4", "space_group": "Immm", "property": "electric field gradients and quadrupole couplings", "method": {"name": "r²SCAN+rVV10", "program": "our DFT code", "known_error": "In our tests on 74 crystals, 83 quadrupole couplings of various elements lay typically 10% from the measured ones, and within 25% four times in five, though small ones can be far off."}, "notes": ["The gradients are for atoms at rest. Vzz is the tensor's principal value of largest size. A coupling is the size of eQVzz/h, for the isotope's tabulated quadrupole moment Q (Stone, IAEA, INDC(NDS)-0833, 2021, and for Bi arXiv:2503.19488). A site's number counts its element's sites in the structure's order. The gradients are calculated with harder PAW data than usual, which can change the gradients at elements other than Bi by about a tenth.", "Spin–orbit coupling is left out, which can move the gradients at and beside Bi. In our tests it moved some heavy elements' by next to nothing, and Bi's in Bi₂Se₃ by over half."], "caution": "Some of these results are doubtful; see the notes after them.", "structure": {"cell": {"a": 4.606, "b": 4.783, "c": 27.028}, "sites": [["Sr", "2a", 0, 0, 0], ["Sr", "4j", 0.5, 0, 0.3471], ["Pd", "4i", 0, 0, 0.2514], ["Pd", "4j", 0.5, 0, 0.0981], ["Bi", "4i", 0, 0, 0.4438], ["Bi", "4j", 0.5, 0, 0.1972]], "relaxed_in": "r²SCAN+rVV10", "starting_structure": "a calculated one from the Alexandria database"}, "values": {"sites": {"Sr1": {"Vzz_1e21_V_per_m2": 1.99, "asymmetry": 0.32, "isotope": "87Sr", "quadrupole_coupling_size_MHz": 14.7, "highest_NQR_line_MHz": 2.42}, "Sr2": {"Vzz_1e21_V_per_m2": 1.28, "asymmetry": 0.13, "isotope": "87Sr", "quadrupole_coupling_size_MHz": 9.44, "highest_NQR_line_MHz": 1.57}, "Pd1": {"Vzz_1e21_V_per_m2": 1.52, "asymmetry": 0.02, "isotope": "105Pd", "quadrupole_coupling_size_MHz": 24.3, "highest_NQR_line_MHz": 7.29}, "Pd2": {"Vzz_1e21_V_per_m2": 6.53, "asymmetry": 0.66, "isotope": "105Pd", "quadrupole_coupling_size_MHz": 104, "highest_NQR_line_MHz": 29.2}, "Bi1": {"Vzz_1e21_V_per_m2": 61.8, "asymmetry": 0.01, "Vzz_axis": "along c", "isotope": "209Bi", "quadrupole_coupling_size_MHz": 630, "highest_NQR_line_MHz": 105}, "Bi2": {"Vzz_1e21_V_per_m2": -4.45, "asymmetry": 0.39, "Vzz_axis": "along a", "isotope": "209Bi", "quadrupole_coupling_size_MHz": 45.4, "highest_NQR_line_MHz": 7.47}}}, "ground_state": {"method": "r²SCAN+rVV10", "program": "our DFT code", "energy_above_hull_meV_per_atom": 41, "magnetic_order": "none"}, "notes_on_the_results": {"notes": ["At Bi2, a coarser mesh of k-points changes the gradient by 7%.", "By Löwdin's projections, Bi1's p orbital along the axis of Vzz holds 0.98 electrons, and the two across it 1.31 each on average; Bi2's p orbital along the axis of Vzz holds 1.20 electrons, and the two across it 1.15 each on average. These counts move charge from anions to cations, so they compare only between sites with like neighbours, and to about 0.03 electron. In our tests such counts followed large changes of a gradient, but not always those of about 10%.", "The gradient at Pd1 and Pd2 is what is left of large parts that cancel. In our repeats of gradients over 0.3 × 10²¹ V/m² that passed our other checks, our DFT code's and VASP's sizes differed by over a quarter at 3 of 36 sites of Pd and 12 of 55 of Pt.", "At Sr1, Sr2, Pd1 and Pd2, a coarser mesh of k-points may change the gradient by up to a quarter, or by 0.04 × 10²¹ V/m² where it is small."]}, "run_times": {"this_property": ["Our DFT code, r²SCAN+rVV10 single point with electric field gradients, 2 runs (11 atoms, 800 eV cutoff): 45 s (288 k-points) and 70 s (675 k-points) on 16 vCPUs (AMD EPYC).", "Our DFT code, r²SCAN+rVV10 single point (11 atoms, 288 k-points): 13 s on 16 vCPUs (AMD EPYC).", "Together these used 34 vCPU-minutes."]}}